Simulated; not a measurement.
{"formula": "Y2Sc5Ni2", "space_group": "Cmce", "property": "Bader charges", "method": {"name": "r²SCAN, with Bader's analysis of the density", "program": "our DFT code", "known_error": "In our tests on over 100 crystals, our DFT code's and VASP's mean charges of an element differed by 0.01 e in the median, and by about 0.3 e at most, in perchlorates, where our DFT code's match a calculation with all the electrons."}, "notes": ["Sites are numbered by element in the order of the structure's list, and are given only where an element's atoms differ by 0.05 e or more.", "A Bader charge is not an oxidation state: in a salt it's usually smaller, and in an alloy it also counts how the atoms share the space.", "Our own script averages the atoms' charges, and gives any maximum of the density on a bond between two like atoms of a non-metal or metalloid to those atoms.", "Electrons between the atoms, as in an electride, count as an atom's unless the density has a maximum there."], "caution": "The crystal's structure or ground state is in some doubt; see the notes after the results.", "structure": {"cell": {"a": 19.467, "b": 6.526, "c": 6.505}, "sites": [["Y", "8d", 0.228, 0, 0], ["Sc", "4a", 0, 0, 0], ["Sc", "16g", 0.1049, 0.1743, 0.3274], ["Ni", "8f", 0, 0.125, 0.6249]], "relaxed_in": "r²SCAN", "starting_structure": "a calculated one from the Alexandria database"}, "values": {"mean_charges_e": {"Y": 0.27, "Sc": 0.71, "Ni": -2.04}, "charges_of_unlike_sites_e": {"Sc1": 0.49, "Sc2": 0.76}, "mean_basin_volumes_Å3": {"Y": 29.8, "Sc": 19.4, "Ni": 24.9}}, "ground_state": {"method": "r²SCAN", "program": "our DFT code", "energy_above_hull_meV_per_atom": 75, "magnetic_order": "ferromagnetic", "kind_of_order_is_decided_in_this_method": false}, "notes_on_the_results": {"notes": ["The remaining notes are on the crystal's structure and ground state.", "The magnetic order is undecided, since the lowest states are too close to rank with confidence. DFT often gives a metal weak moments that the real one lacks, so this one's may not be real."]}, "run_times": {"this_property": ["Our DFT code, r²SCAN single point with Bader charges (18 atoms, 240 k-points, spin-polarised): 2.7 min on 16 vCPUs (Intel Xeon)."]}}